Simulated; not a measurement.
{"formula": "BaZn2", "space_group": "C2/m", "property": "optical response and colour of a metal", "method": {"name": "r²SCAN", "program": "dft", "known_error": "In our tests on 21 metals, its reflectance near 633 nm missed the measured one by 4 percentage points in the median, but by 19 to 28 in copper, TiN and AuAl₂, and in an earlier test by 38 in VN."}, "notes": ["The spectrum is that of independent particles, without local fields or spin–orbit coupling. The free electrons' damping isn't calculated, but taken as 0.1 eV. The transitions between bands are smeared by 0.1 eV, and their lifetimes, which would smooth peaks and dips, are left out.", "A reflectance is a flat surface's at normal incidence, and the colour is that of its mirror reflection in daylight. They and ε are means over polarisations. The film is free-standing and has that mean ε, and the sunlight is AM1.5G. The sphere is far smaller than the wavelength, and a value for a range is a mean over photon energy. The dip is the lowest clear local minimum from 390 to 750 nm, and its place is only rough.", "The lowest plasmon is taken as the first energy at which ε₁ rises through zero with an ε₂ under 2, or under 5 if that zero is sharp. The strongest peak of energy loss can lie far higher. Over 8 eV ε₁ often grazes zero, so the plasmon can be many eV wide, and another zero could have counted. Its energy hasn't been tested against measurement."], "values": {"unscreened_plasma_energy_of_free_electrons_eV": 2.4, "least_unscreened_plasma_energy_over_polarisations_eV": 1.52, "polarisation_of_plasmon_and_onset": "in the direction in which the crystal conducts best", "lowest_plasmon_eV": 9.36, "interband_onset_eV": null, "reflectance_percent": {"450 nm": 56, "550 nm": 51, "633 nm": 52, "650 nm": 53}, "permittivity_at_633_nm": {"ε1": -3.0, "ε2": 14}, "dip_in_reflectance": {"wavelength_nm": 520, "reflectance_percent": 51}, "interband_ε2": {"0.5 eV": 66, "0.75 eV": 53, "1 eV": 35, "1.25 eV": 25, "1.5 eV": 20, "2 eV": 13, "3 eV": 11, "5 eV": 3.2}, "plasmonic_quality_−ε1/ε2_at_633_nm": 0.22, "colour_CIELAB": {"L*": 77, "a*": 2, "b*": -4, "C*": 4}, "sunlight_absorbed_by_an_opaque_piece_percent": 41, "daylight_through_a_10_nm_film_percent": 32, "width_of_hyperbolic_range_eV": 0.0, "absorption_of_a_small_sphere_in_water_um2_per_um3": {"400 to 700 nm": 19, "700 to 1350 nm": 6.3}, "mean_interband_ε2_from_800_to_2500_nm": 38}, "structure": {"cell": {"a": 10.66, "b": 4.629, "c": 6.929, "beta": 96.13}, "sites": [["Ba", "4i", 0.1223, 0, 0.3148], ["Zn", "4i", 0.1881, 0, 0.8509], ["Zn", "4i", 0.3998, 0, 0.0939]], "relaxed_in": "r²SCAN", "starting_structure": "a calculated one from the Alexandria database"}, "ground_state": {"method": "r²SCAN", "program": "dft", "energy_above_hull_meV_per_atom": 41, "magnetic_order": "none"}, "notes_on_the_results": {"notes": ["The free electrons' plasma energy is 2.40 eV (2.8 at 3° from a, 2.7 along b and 1.5 nearly perpendicular to the ab plane). The plasmon is given for light polarised in the direction in which the crystal conducts best. With the transitions between bands, the lowest plasmon lies at 9.36 eV, where that polarisation's ε₁ rises through zero and ε₂, with the free electrons' part, is 0.69.", "For light polarised in the direction in which the crystal conducts best, the ε₂ of the transitions between bands is already over 1 at 0.3 eV, the lowest energy that is looked at, so no onset is given. A clear window, in which it stays under 1 just above the plasmon, is looked for only where the plasmon lies under 5 eV.", "At 633 nm, by axis, ε is −11 + 15i along b, −2.5 + 14i at 11° from a and 4.0 + 11i at 17° from c. Depending on the polarisation, the reflectance runs from 39 to 66%, a contrast of 27 points.", "The absorption of a small sphere of it in water has no strong, clear peak between 0.5 and 5 eV, but rises to 161 μm² per μm³ by 5 eV. The sphere's plasmon needs ε₁ near −3.5 and a small ε₂.", "From 1.65 eV to 2.83 eV, ε₁ is negative for one polarisation and positive for another, and that is the widest of several such stretches. But to count as hyperbolic it has to be larger in size than ε₂ in both, and no such range is 0.05 eV wide. Within that stretch it comes nearest at 2.08 eV, where ε is −9.5 + 14i along b and 5.1 + 12i at 19° from c.", "The remaining notes are on the crystal's structure and ground state.", "Another structure of this formula, one from the Materials Project in space group C2/c, lies 16 meV per atom below the crystal."]}, "run_times": {"this_property": ["r²SCAN single point with independent-particle optics (6 atoms, 384 k-points, 92 bands, k·p interpolation between the k-points): 2.1 min on 4 vCPUs (Intel Xeon)."]}}